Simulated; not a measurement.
{"formula": "Na2Sc2NpS6", "space_group": "C2/m", "property": "relaxed structure and formation energy", "method": {"name": "r²SCAN", "program": "dft", "known_error": "On compounds of Pa to Cm in our tests, with or without rVV10, it missed over 50 measured formation enthalpies by 0.07 to 0.08 eV per atom and 147 volumes by 2.2% on average."}, "notes": ["A learned potential took the relaxation's first steps, and DFT finished it. No distortion of lower symmetry was looked for, except any that an order of spins or orbitals brings, so the crystal may be unstable against one.", "The values with spin–orbit coupling rest on a further run, with no atom moved and the spins started along c. All the others leave it out. With Pa to Cm we haven't tested the coupling's effect on the formation energy against measurement, and it can differ much between functionals and between programs.", "The hull is built from a list of measured and predicted phases of these elements, in the same method. Most of those were relaxed by a learned potential and then loosely by DFT, which in a few left the potential's cell as it was.", "In our tests the cohesive energies of 22 transition metals missed by 0.4 eV per atom on average, and a compound carries its elements' errors in proportion.", "In our tests the cohesive energies of Th to Cm missed by up to 1 eV per atom.", "A label such as S1 counts that element's sites, in the structure's order.", "The formation energy is relative to bcc Na, hcp Sc (ferromagnetic in r²SCAN, unlike the real metal; the moments lower that metal by about 40 meV per Sc atom), α-Np and orthorhombic S₈.", "Our list of phases has no other structure of this formula, so none was compared.", "A partly filled 5f shell has several states in r²SCAN, and a calculation can end in one that is up to 0.1 eV per atom above the lowest, with another gap and another ranking of the magnetic orders.", "The moments on neptunium are the spins alone, without the orbital moment, which opposes the spin and is usually as large or larger. The real moments on neptunium, and their order, may be quite different, or they may vanish.", "Neptunium has no stable isotope, so this crystal is radioactive.", "With spin–orbit coupling a gap in r²SCAN is usually too narrow, so it needn't be nearer the real one than the gap without.", "r²SCAN can choose the wrong magnetic order, or give one to a crystal that really has none."], "values": {"formation_energy_eV_per_atom": -1.964, "energy_above_hull_meV_per_atom": 19, "cohesive_energy_eV_per_atom": 4.9, "band_gap_eV": 1.44, "gap_is_direct": false, "least_direct_gap_eV": 1.47, "density_g_per_cm3": 3.71, "volume_Å3_per_atom": 23.01, "magnetic_order": "antiferromagnetic", "kind_of_order_is_decided_in_this_method": true, "net_moment_μB_per_formula_unit": 0.0, "formation_energy_with_spin_orbit_eV_per_atom": -1.962, "band_gap_with_spin_orbit_eV": 1.32, "dimensions_of_bonding": 3, "is_polar": false, "nearest_neighbours_Å": {"Sc–S": 2.59, "Np–S": 2.68, "Na–S": 2.86}, "neighbours": {"Na": "6 S (2 at 2.86, 2 at 2.92 and 2 at 2.93 Å) [NaS₆ octahedron, angles 81 to 100°]", "Sc": "6 S (2 at 2.59 and 4 at 2.62 Å) [ScS₆ octahedron, angles 86 to 93°]", "Np": "6 S (2 at 2.68 and 4 at 2.69 Å) [NpS₆ octahedron, angles 85 to 95°]", "S1": "2 Sc at 2.62 Å, 1 Np at 2.68 Å and 2 Na at 2.93 Å", "S2": "2 Sc at 2.59 and 2.62 Å, 1 Np at 2.69 Å and 2 Na at 2.86 and 2.92 Å"}, "shortest_distances_of_other_pairs_Å": {"Sc–Np": 3.82, "Na–Na": 3.82, "Sc–Sc": 3.82, "Na–Sc": 3.99, "Na–Np": 4.0}, "lowest_mixture_of_other_formulas": [{"formula": "NaScS2", "space_group": "R-3m", "share_of_atoms": 0.727, "formation_energy_eV_per_atom": -2.018, "structure_is_from": "the Materials Project"}, {"formula": "Np3S5", "space_group": "Pnma", "share_of_atoms": 0.182, "formation_energy_eV_per_atom": -2.105, "structure_is_from": "the Materials Project"}, {"formula": "NpS3", "space_group": "P2_1/m", "share_of_atoms": 0.091, "formation_energy_eV_per_atom": -1.451, "structure_is_by_analogy": true}], "energy_above_that_mixture_meV_per_atom": 19}, "structure": {"cell": {"a": 6.606, "b": 11.509, "c": 7.016, "beta": 108.36}, "sites": [["Na", "4g", 0, 0.1667, 0], ["Sc", "4h", 0, 0.3335, 0.5], ["Np", "2c", 0, 0, 0.5], ["S", "4i", 0.2692, 0, 0.2838], ["S", "8j", 0.2408, 0.1727, 0.7152]], "relaxed_in": "r²SCAN", "before_relaxation": {"source": "a calculated one from the Alexandria database", "space_group": "C2/m", "cell": {"a": 6.602, "b": 11.498, "c": 7.094, "beta": 108.21}, "sites": [["Na", "4g", 0, 0.1667, 0], ["Sc", "4h", 0, 0.3333, 0.5], ["Np", "2c", 0, 0, 0.5], ["S", "4i", 0.2685, 0, 0.2859], ["S", "8j", 0.2399, 0.1719, 0.7136]]}}, "notes_on_the_results": {"notes": ["Through its 6 S, Na shares edges with 3 Na, 4 Sc and 2 Np, and corners with 4 Sc and 2 Np. Through its 6 S, Sc shares edges with 4 Na, 3 Sc and 3 Np, and corners with 4 Na. Through its 6 S, Np shares edges with 4 Na and 6 Sc, and corners with 4 Na.", "Its gap is called direct or indirect in the zone of the magnetic cell, which is twice as large as the crystal's primitive cell and folds its bands. r²SCAN puts the filled 5f levels of neptunium too high and the empty ones too low, so the real gap may be much wider than r²SCAN's."]}, "run_times": {"relaxation_and_ground_state": ["The learned potential PET-OMat, first guess at the structure, which DFT may not use (11 atoms): 8 s on 4 vCPUs (AMD EPYC).", "r²SCAN single point, 9 runs: from 14 s (11 atoms, 3×3×3 k-mesh, light settings) to 2.2 min (22 atoms, 12 k-points, spin-polarised, light settings) on 4 vCPUs (Intel Xeon), summing to 11 min.", "r²SCAN single point, 6 runs (spin-polarised): from 45 s (22 atoms, 18 k-points, light settings) to 2.7 min (22 atoms, 90 k-points) on 16 vCPUs (Intel Xeon), summing to 9.2 min.", "r²SCAN relaxation (11 atoms, 36 k-points, spin-polarised, 6 steps): 28 s on 16 vCPUs (AMD EPYC).", "r²SCAN single point with band energies, 3 runs (22 atoms, spin-polarised): from 33 s (12 k-points, bands at 11 k-points) to 2.5 min (96 k-points, bands at 69 k-points) on 16 vCPUs (Intel Xeon), summing to 4.5 min.", "r²SCAN+SOC single point with band energies, 2 runs (22 atoms, 12 k-points): 4.5 min (bands at 11 k-points) and 30 min (with a search for the band edges over many further k-points) on 16 vCPUs (Intel Xeon).", "Together these used 14 vCPU-hours."]}}